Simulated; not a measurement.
{"material": "amorphous Al₀.₈Ti₀.₂O₁.₆ on monolayer MoSe₂", "family": "amorphous insulators on monolayer channels", "design": {"channel": "MoSe2", "host": "Al", "guest": "Ti", "share": 0.2, "nitrogen": 0}, "what": "one periodic stack of amorphous Al₀.₈Ti₀.₂O₁.₆ and monolayer MoSe₂, with two interfaces", "formula": "Al44Mo12Ti11H8O92Se24", "method": "A stack is periodic, with one perfect trigonal prismatic sheet of 12 formula units between the two faces of a film of the insulator. The film was melted and quenched alone by the learned potential PET-MAD, with every mass set to 25 u, and four hydrogens on each face, which extra anions balance (two H₂O in an oxide). Restraints kept it within 21 Å, the anions apart, and each hydrogen on an anion near its face. That potential, with D3's dispersion, laid the sheet on the film and set the stack's height. Then r²SCAN+rVV10 relaxed its atoms for up to about eight steps at Γ, and r²SCAN at one other k-point lined up the sheet and the film's middle by the potentials at their atoms. The insulator's edges are medians over 6 cells of the glass alone, which PET-MAD quenched and r²SCAN relaxed. They are from PBE0 with 1/ε∞ of exact exchange, in one snapshot of PET-MAD's zero-point and 300 K vibrations. The sheet is cut from the 2H crystal, as r²SCAN+rVV10 relaxes that. Its edges are the free sheet's in HSE06, each moved as spin–orbit coupling moves r²SCAN's. The code is our DFT code, but for the crystal, the spin–orbit shifts and the glass's ε∞, which are VASP's.", "check_against_measurements": {"summary": "This method failed its check, against 20 barriers for holes by photoemission on MoS₂ and WS₂ of one or more layers. A change of insulator was 1.31 eV off (root mean square), where 0.5 was allowed and predicting no change gives 1.28. The values were 1.0 eV off, and the worst, one each of TiO₂ and ZnO, 2.5 eV. Three changes of channel on silica were 0.95 eV off, against 0.57. Six conduction edges by internal photoemission were from 0.4 eV too low to 1.4 eV too high. These figures are from before hydrogen was tethered to the anions in the melt. The channel's gap, which the barrier for electrons subtracts, is unchecked, as are the density, the permittivity and the bonds.", "properties": {}}, "caveats": ["The barriers rest on the dipoles of the film's faces, which the potential and the assumed amount of hydrogen set, and the standard errors leave that out. The potential feels no long-range field, and nothing keeps a film unpolarised. So a stack's barriers are for the film's middle, between faces whose own can differ by 2 eV. An insulator that is grown on a sheet may meet it quite differently, and its screening of the sheet's gap isn't included.", "A stack has a gap if r²SCAN gives it over 0.3 eV at its one k-point. The others are averaged in, and the mean is unsound if they are the majority.", "By our own rule, a cell is partly crystallised if its cations' strongest Bragg peak is over half a perfect crystal's. Glassy ones have 0.15 to 0.4 of it, and some lie between.", "The hybrid's gaps of these glasses can miss those of real films by about 2 eV either way. Silica's is 9.9 eV against a measured 8.9 (Afanas'ev and Stesmans, 2000).", "The quick quench leaves defects in some films, such as molecules of water, or silicon with under four anions."], "this_stack": {"electron_barrier_ev": 1.355, "hole_barrier_ev": 3.158, "r2scan_gap_at_one_k_point_ev": 1.766}, "mean_of_all_stacks": {"electron_barrier_ev": 1.258, "hole_barrier_ev": 3.256, "percent_with_a_gap": 100.0}, "partly_crystallised": false, "strongest_bragg_peak_of_the_cations": 0.229, "closest_pair_across_without_hydrogen": {"atoms": "Se–O", "angstrom": 2.95}, "hydrogens_on_no_anion": 0, "oxygens_with_two_or_more_hydrogens": 1, "quench_ps": 14.7, "structure_from_learned_potential": {"lattice_angstrom": [[11.46, 0.0, 0.0], [-5.73, 9.924, 0.0], [0.0, 0.0, 24.668]], "sites_fractional": [["Mo", 0.1836, 0.6829, 0.0651], ["Se", 0.8492, 0.3484, 0.9978], ["Se", 0.8496, 0.35, 0.1326], ["Mo", 0.3503, 0.0163, 0.0643], ["Se", 0.0164, 0.6816, 0.9976], ["Se", 0.0162, 0.6824, 0.132], ["Mo", 0.1828, 0.1819, 0.0645], ["Se", 0.8488, 0.849, 0.9981], ["Se", 0.8502, 0.8477, 0.1322], ["Mo", 0.3502, 0.5155, 0.0653], ["Se", 0.0131, 0.1825, 0.9991], ["Se", 0.0174, 0.1847, 0.1316], ["Mo", 0.5164, 0.849, 0.0657], ["Se", 0.1848, 0.517, 0.9985], ["Se", 0.1832, 0.5162, 0.1324], ["Mo", 0.5169, 0.3484, 0.0641], ["Se", 0.1824, 0.0151, 0.9974], ["Se", 0.1838, 0.0163, 0.1313], ["Mo", 0.6828, 0.6815, 0.0652], ["Se", 0.3495, 0.3494, 0.9973], ["Se", 0.35, 0.3466, 0.1308], ["Mo", 0.8487, 0.015, 0.0661], ["Se", 0.5165, 0.6827, 0.9982], ["Se", 0.5162, 0.6813, 0.1327], ["Mo", 0.6832, 0.1824, 0.0657], ["Se", 0.3512, 0.8487, 0.9976], ["Se", 0.3485, 0.8504, 0.1317], ["Mo", 0.8493, 0.5153, 0.0649], ["Se", 0.5189, 0.1824, 0.9976], ["Se", 0.5153, 0.1826, 0.132], ["Mo", 0.0167, 0.8488, 0.0648], ["Se", 0.6834, 0.5162, 0.9975], ["Se", 0.6821, 0.5142, 0.1317], ["Mo", 0.0162, 0.3511, 0.0651], ["Se", 0.6835, 0.0154, 0.9993], ["Se", 0.6826, 0.0158, 0.1332], ["Ti", 0.0696, 0.532, 0.3388], ["Ti", 0.5983, 0.7937, 0.4868], ["Al", 0.7706, 0.5638, 0.8202], ["Al", 0.5018, 0.4842, 0.5286], ["O", 0.3869, 0.7419, 0.8417], ["O", 0.9248, 0.5838, 0.3537], ["O", 0.9017, 0.0034, 0.7983], ["O", 0.2123, 0.037, 0.5392], ["Al", 0.1227, 0.0165, 0.2862], ["O", 0.4849, 0.6784, 0.6739], ["Al", 0.2699, 0.799, 0.7955], ["Al", 0.838, 0.8389, 0.7684], ["O", 0.9394, 0.8862, 0.7084], ["O", 0.3534, 0.1143, 0.8772], ["Al", 0.8547, 0.3322, 0.4371], ["O", 0.472, 0.8351, 0.4738], ["Ti", 0.2703, 0.8394, 0.2975], ["O", 0.7894, 0.6946, 0.6362], ["O", 0.4255, 0.8949, 0.351], ["O", 0.1537, 0.6549, 0.2859], ["O", 0.2371, 0.7453, 0.5906], ["O", 0.0564, 0.0752, 0.2373], ["Ti", 0.4501, 0.1504, 0.7999], ["Al", 0.985, 0.7664, 0.3729], ["O", 0.9861, 0.975, 0.6027], ["Al", 0.6391, 0.3706, 0.4913], ["Ti", 0.1962, 0.8863, 0.5905], ["Al", 0.8981, 0.0836, 0.4687], ["Al", 0.0585, 0.8082, 0.8273], ["O", 0.9258, 0.2605, 0.6011], ["O", 0.1656, 0.4677, 0.6331], ["O", 0.1562, 0.2459, 0.5942], ["O", 0.1053, 0.959, 0.8582], ["O", 0.5296, 0.1941, 0.6213], ["O", 0.8148, 0.5984, 0.4862], ["O", 0.5057, 0.6799, 0.3232], ["Al", 0.0756, 0.0735, 0.8224], ["Al", 0.7893, 0.1213, 0.3668], ["Al", 0.1466, 0.3535, 0.855], ["O", 0.2587, 0.9857, 0.658], ["O", 0.3274, 0.374, 0.5177], ["O", 0.8648, 0.2154, 0.4837], ["Ti", 0.9833, 0.6408, 0.4966], ["O", 0.4913, 0.7996, 0.573], ["O", 0.4113, 0.9623, 0.8092], ["O", 0.145, 0.5018, 0.8014], ["O", 0.8723, 0.4866, 0.8415], ["Al", 0.2186, 0.7944, 0.4226], ["O", 0.4202, 0.5093, 0.6049], ["O", 0.5671, 0.4679, 0.4652], ["Al", 0.6121, 0.3727, 0.6242], ["Ti", 0.2416, 0.3537, 0.3087], ["O", 0.4561, 0.1675, 0.362], ["O", 0.5866, 0.6836, 0.4281], ["O", 0.2247, 0.948, 0.2637], ["O", 0.7007, 0.3481, 0.3038], ["O", 0.4902, 0.1974, 0.4968], ["O", 0.5918, 0.6634, 0.5379], ["O", 0.1834, 0.6219, 0.3941], ["Al", 0.3643, 0.811, 0.5317], ["O", 0.7204, 0.9512, 0.3297], ["Al", 0.4869, 0.8102, 0.7128], ["O", 0.9593, 0.1606, 0.6979], ["O", 0.9841, 0.9011, 0.3274], ["O", 0.5071, 0.9474, 0.6672], ["O", 0.7168, 0.3029, 0.5359], ["O", 0.1065, 0.2457, 0.7918], ["O", 0.6632, 0.5442, 0.3688], ["Ti", 0.3259, 0.5944, 0.7981], ["Al", 0.4817, 0.0446, 0.3927], ["Al", 0.7466, 0.4498, 0.3598], ["O", 0.6152, 0.2447, 0.8222], ["O", 0.0512, 0.7655, 0.4409], ["O", 0.0258, 0.7751, 0.5554], ["O", 0.1605, 0.0685, 0.7543], ["Al", 0.1358, 0.5667, 0.5868], ["O", 0.2181, 0.1758, 0.3216], ["Al", 0.5321, 0.905, 0.8248], ["O", 0.1168, 0.1896, 0.8809], ["O", 0.1259, 0.4112, 0.3138], ["O", 0.1467, 0.8343, 0.7641], ["O", 0.3246, 0.4177, 0.2454], ["O", 0.6145, 0.518, 0.8444], ["Ti", 0.9225, 0.6485, 0.614], ["O", 0.4665, 0.1438, 0.7289], ["Al", 0.0973, 0.0907, 0.559], ["Al", 0.5248, 0.5751, 0.3667], ["O", 0.0522, 0.4063, 0.8924], ["O", 0.8945, 0.3035, 0.3711], ["Al", 0.7768, 0.3443, 0.7952], ["O", 0.8854, 0.7412, 0.8148], ["O", 0.9001, 0.0663, 0.3976], ["O", 0.7818, 0.478, 0.6478], ["O", 0.2169, 0.7129, 0.4869], ["O", 0.9765, 0.5435, 0.5714], ["O", 0.8522, 0.2509, 0.7838], ["O", 0.6013, 0.8813, 0.7657], ["O", 0.2027, 0.5125, 0.5338], ["Al", 0.0431, 0.5259, 0.8523], ["O", 0.0598, 0.1408, 0.496], ["Al", 0.4561, 0.449, 0.8182], ["Al", 0.2098, 0.2841, 0.4659], ["O", 0.7542, 0.4734, 0.757], ["O", 0.3233, 0.7246, 0.7434], ["Al", 0.2402, 0.2443, 0.7484], ["Al", 0.9292, 0.162, 0.7662], ["Al", 0.5454, 0.1405, 0.5533], ["Al", 0.856, 0.8736, 0.6441], ["Al", 0.8493, 0.912, 0.3618], ["Al", 0.3527, 0.2314, 0.3713], ["O", 0.3257, 0.4625, 0.8527], ["O", 0.3881, 0.9713, 0.5572], ["Al", 0.5453, 0.6934, 0.6052], ["Al", 0.3211, 0.0879, 0.4808], ["O", 0.5468, 0.4453, 0.6765], ["O", 0.426, 0.5289, 0.7594], ["O", 0.5909, 0.4199, 0.5611], ["O", 0.129, 0.7086, 0.8482], ["Al", 0.6055, 0.9444, 0.6114], ["Al", 0.5361, 0.8421, 0.3186], ["O", 0.3376, 0.9683, 0.4403], ["Al", 0.4128, 0.4956, 0.6839], ["O", 0.7064, 0.6874, 0.742], ["Al", 0.8131, 0.2293, 0.55], ["O", 0.7657, 0.9326, 0.4923], ["O", 0.1688, 0.8339, 0.357], ["Ti", 0.0561, 0.2789, 0.646], ["O", 0.0537, 0.7631, 0.6568], ["Al", 0.4386, 0.0611, 0.6686], ["O", 0.3851, 0.405, 0.3597], ["O", 0.7014, 0.8689, 0.6292], ["Al", 0.1159, 0.9187, 0.7094], ["O", 0.7265, 0.3735, 0.4273], ["O", 0.6499, 0.095, 0.4025], ["Al", 0.1635, 0.5308, 0.4625], ["Al", 0.2587, 0.4198, 0.5742], ["O", 0.987, 0.4868, 0.4654], ["O", 0.6612, 0.0787, 0.5683], ["O", 0.634, 0.9859, 0.8787], ["Al", 0.7097, 0.6237, 0.4365], ["O", 0.2765, 0.1867, 0.4363], ["Ti", 0.7166, 0.5644, 0.7009], ["O", 0.1747, 0.3955, 0.4349], ["O", 0.3798, 0.2822, 0.7927], ["O", 0.2588, 0.3393, 0.6919], ["O", 0.8409, 0.7787, 0.4028], ["O", 0.4457, 0.8508, 0.2588], ["H", 0.4447, 0.8107, 0.2243], ["H", 0.9727, 0.0154, 0.2199], ["H", 0.3257, 0.4933, 0.2279], ["H", 0.6122, 0.2703, 0.308], ["H", 0.39, 0.0747, 0.9015], ["H", 0.1229, 0.1636, 0.9174], ["H", 0.2518, 0.0469, 0.8741], ["H", 0.7182, 0.0671, 0.8731]]}, "structure_after_r2scan": {"lattice_angstrom": [[11.46, 0.0, 0.0], [-5.73, 9.924, 0.0], [0.0, 0.0, 24.668]], "sites_fractional": [["Mo", 0.2145, 0.7506, 0.0643], ["Se", 0.8815, 0.4172, 0.9976], ["Se", 0.8809, 0.4177, 0.1327], ["Mo", 0.3821, 0.0845, 0.0641], ["Se", 0.0472, 0.7504, 0.9972], ["Se", 0.0481, 0.7497, 0.1323], ["Mo", 0.2146, 0.2508, 0.065], ["Se", 0.8814, 0.9179, 0.9978], ["Se", 0.8806, 0.9155, 0.1327], ["Mo", 0.3811, 0.5838, 0.0636], ["Se", 0.0462, 0.2512, 0.9992], ["Se", 0.0489, 0.2523, 0.1328], ["Mo", 0.5485, 0.9175, 0.0642], ["Se", 0.2134, 0.5836, 0.9969], ["Se", 0.2163, 0.5851, 0.132], ["Mo", 0.5486, 0.4169, 0.0634], ["Se", 0.2129, 0.083, 0.9981], ["Se", 0.2159, 0.0842, 0.1321], ["Mo", 0.7143, 0.75, 0.0646], ["Se", 0.3803, 0.416, 0.9962], ["Se", 0.3835, 0.4181, 0.1303], ["Mo", 0.881, 0.0837, 0.066], ["Se", 0.5486, 0.7509, 0.9965], ["Se", 0.5468, 0.7496, 0.1315], ["Mo", 0.715, 0.2507, 0.0652], ["Se", 0.3819, 0.917, 0.9966], ["Se", 0.3813, 0.9179, 0.1312], ["Mo", 0.881, 0.5837, 0.0648], ["Se", 0.5498, 0.2503, 0.9966], ["Se", 0.5475, 0.251, 0.1318], ["Mo", 0.0474, 0.9164, 0.0652], ["Se", 0.7158, 0.5847, 0.9966], ["Se", 0.7135, 0.5825, 0.1317], ["Mo", 0.0479, 0.4186, 0.0653], ["Se", 0.7168, 0.0852, 0.998], ["Se", 0.7133, 0.0832, 0.1328], ["Ti", 0.0644, 0.5126, 0.3381], ["Ti", 0.5888, 0.7735, 0.4839], ["Al", 0.7646, 0.549, 0.8203], ["Al", 0.4937, 0.4672, 0.5279], ["O", 0.3767, 0.7248, 0.8401], ["O", 0.9155, 0.5638, 0.3525], ["O", 0.8959, 0.9884, 0.799], ["O", 0.205, 0.022, 0.5397], ["Al", 0.117, 0.002, 0.2895], ["O", 0.4812, 0.6642, 0.6743], ["Al", 0.2625, 0.7825, 0.7947], ["Al", 0.8307, 0.8236, 0.7689], ["O", 0.9314, 0.8708, 0.7086], ["O", 0.3505, 0.0972, 0.8785], ["Al", 0.8486, 0.3154, 0.4363], ["O", 0.46, 0.8126, 0.4743], ["Ti", 0.2599, 0.8229, 0.2957], ["O", 0.7811, 0.6795, 0.6358], ["O", 0.4144, 0.8779, 0.3499], ["O", 0.1477, 0.6374, 0.2859], ["O", 0.2271, 0.731, 0.5906], ["O", 0.0728, 0.1131, 0.255], ["Ti", 0.443, 0.1348, 0.8001], ["Al", 0.9728, 0.745, 0.3705], ["O", 0.9819, 0.9586, 0.6036], ["Al", 0.6325, 0.3539, 0.4907], ["Ti", 0.1865, 0.8718, 0.5902], ["Al", 0.8893, 0.0649, 0.4679], ["Al", 0.0528, 0.7929, 0.8274], ["O", 0.9168, 0.2394, 0.6007], ["O", 0.1556, 0.4518, 0.6334], ["O", 0.1493, 0.2311, 0.5943], ["O", 0.1016, 0.9441, 0.8581], ["O", 0.5212, 0.1778, 0.6208], ["O", 0.8041, 0.5819, 0.4848], ["O", 0.4937, 0.6606, 0.3199], ["Al", 0.0701, 0.0578, 0.8234], ["Al", 0.7785, 0.0997, 0.3668], ["Al", 0.1425, 0.333, 0.8587], ["O", 0.2512, 0.9699, 0.6582], ["O", 0.3189, 0.3601, 0.5181], ["O", 0.8563, 0.1973, 0.483], ["Ti", 0.973, 0.6242, 0.4955], ["O", 0.4789, 0.7826, 0.5748], ["O", 0.4043, 0.9468, 0.8085], ["O", 0.1373, 0.4946, 0.7971], ["O", 0.866, 0.4716, 0.8412], ["Al", 0.2075, 0.7782, 0.4216], ["O", 0.4115, 0.494, 0.6057], ["O", 0.5571, 0.4481, 0.4645], ["Al", 0.6045, 0.3563, 0.6237], ["Ti", 0.2156, 0.3088, 0.3027], ["O", 0.4588, 0.1587, 0.3655], ["O", 0.573, 0.6615, 0.4254], ["O", 0.2082, 0.9278, 0.2616], ["O", 0.693, 0.3298, 0.3017], ["O", 0.4839, 0.181, 0.4968], ["O", 0.5801, 0.6465, 0.5368], ["O", 0.1751, 0.6063, 0.3939], ["Al", 0.3539, 0.7928, 0.532], ["O", 0.7091, 0.931, 0.329], ["Al", 0.4824, 0.7965, 0.7128], ["O", 0.9559, 0.1455, 0.6989], ["O", 0.9699, 0.8796, 0.3244], ["O", 0.5018, 0.9341, 0.6674], ["O", 0.7104, 0.2879, 0.5362], ["O", 0.1002, 0.2305, 0.7939], ["O", 0.6474, 0.5194, 0.3667], ["Ti", 0.3159, 0.5775, 0.7966], ["Al", 0.4737, 0.0269, 0.3927], ["Al", 0.7365, 0.4291, 0.3585], ["O", 0.6082, 0.2286, 0.8225], ["O", 0.0388, 0.7466, 0.439], ["O", 0.0167, 0.7591, 0.5545], ["O", 0.153, 0.0539, 0.7544], ["Al", 0.1268, 0.5525, 0.5876], ["O", 0.2154, 0.1449, 0.3296], ["Al", 0.5239, 0.8888, 0.8252], ["O", 0.1112, 0.1705, 0.8833], ["O", 0.1234, 0.3917, 0.3163], ["O", 0.1395, 0.8191, 0.7636], ["O", 0.3223, 0.4011, 0.2473], ["O", 0.6083, 0.5031, 0.8442], ["Ti", 0.9137, 0.6344, 0.6131], ["O", 0.4589, 0.1303, 0.7288], ["Al", 0.0897, 0.0758, 0.5592], ["Al", 0.5082, 0.5508, 0.3628], ["O", 0.0502, 0.3944, 0.8904], ["O", 0.883, 0.2808, 0.3705], ["Al", 0.77, 0.3287, 0.7956], ["O", 0.8797, 0.7262, 0.8145], ["O", 0.8902, 0.0447, 0.397], ["O", 0.7738, 0.4627, 0.6476], ["O", 0.2051, 0.6982, 0.4867], ["O", 0.9676, 0.5271, 0.5715], ["O", 0.8458, 0.2368, 0.7826], ["O", 0.5956, 0.8664, 0.7663], ["O", 0.198, 0.5028, 0.5347], ["Al", 0.0382, 0.5123, 0.8507], ["O", 0.0509, 0.1236, 0.4961], ["Al", 0.4499, 0.4343, 0.8184], ["Al", 0.2014, 0.2689, 0.4663], ["O", 0.7465, 0.4571, 0.757], ["O", 0.3186, 0.7125, 0.7418], ["Al", 0.2329, 0.2295, 0.7489], ["Al", 0.9236, 0.1474, 0.7672], ["Al", 0.5379, 0.1237, 0.553], ["Al", 0.8486, 0.8584, 0.6441], ["Al", 0.837, 0.8909, 0.3601], ["Al", 0.3524, 0.2198, 0.3744], ["O", 0.3176, 0.4471, 0.8518], ["O", 0.3788, 0.9549, 0.5559], ["Al", 0.536, 0.6777, 0.6046], ["Al", 0.3146, 0.0714, 0.4813], ["O", 0.5394, 0.4286, 0.6763], ["O", 0.42, 0.5134, 0.7594], ["O", 0.5845, 0.4057, 0.5609], ["O", 0.1234, 0.6944, 0.8481], ["Al", 0.5972, 0.9282, 0.6109], ["Al", 0.5244, 0.8235, 0.3171], ["O", 0.3275, 0.9513, 0.4394], ["Al", 0.4071, 0.4807, 0.6841], ["O", 0.7003, 0.6713, 0.7419], ["Al", 0.8052, 0.2121, 0.5494], ["O", 0.7562, 0.9131, 0.491], ["O", 0.1585, 0.8171, 0.3557], ["Ti", 0.0484, 0.2632, 0.6462], ["O", 0.0448, 0.7492, 0.6561], ["Al", 0.4315, 0.0461, 0.6688], ["O", 0.3674, 0.3819, 0.3568], ["O", 0.6952, 0.8548, 0.6281], ["Al", 0.1086, 0.9048, 0.7095], ["O", 0.7203, 0.3571, 0.4267], ["O", 0.6393, 0.0695, 0.4037], ["Al", 0.1549, 0.5166, 0.4631], ["Al", 0.2507, 0.406, 0.5744], ["O", 0.978, 0.4702, 0.4655], ["O", 0.6527, 0.0614, 0.5673], ["O", 0.619, 0.9638, 0.8813], ["Al", 0.6966, 0.6017, 0.4338], ["O", 0.2733, 0.1745, 0.4392], ["Ti", 0.709, 0.5476, 0.7009], ["O", 0.1625, 0.3792, 0.437], ["O", 0.3715, 0.2661, 0.7938], ["O", 0.2515, 0.3251, 0.6926], ["O", 0.8276, 0.7557, 0.4], ["O", 0.4353, 0.835, 0.2577], ["H", 0.4359, 0.7982, 0.2227], ["H", 0.0096, 0.0875, 0.2252], ["H", 0.3624, 0.4984, 0.249], ["H", 0.603, 0.2539, 0.3053], ["H", 0.3884, 0.0562, 0.9017], ["H", 0.1289, 0.1438, 0.9181], ["H", 0.2496, 0.0301, 0.8757], ["H", 0.7075, 0.0411, 0.8789]]}, "definitions": "The barrier for holes is the channel's valence edge less the insulator's, and that for electrons is the insulator's conduction edge less the channel's. By our own rule, the glass's valence edge passes over one filled level for every 20 anions, which in oxides usually puts it 0.2 to 0.7 eV under the highest, and with nitrogen can put it further. Its conduction edge passes over up to as many empty levels that are spread over fewer than ten atoms.", "run_times": ["r²SCAN and HSE06 on the channel in our DFT code, 2 runs (3 to 12 atoms): 10 to 58 s each on 16 vCPUs (AMD EPYC).", "melt, quench and vibrations of the glass with PET-MAD, 6 runs (117 atoms): 1,139 to 1,204 s each on 4 vCPUs (Intel Xeon).", "r²SCAN relaxation of the glass in our DFT code, 6 runs (117 atoms): 172 to 680 s each on 16 vCPUs (AMD EPYC, Intel Xeon).", "levels of the glass in our DFT code, once with HSE06 and twice with dielectric-dependent PBE0, 6 runs (117 atoms): 210 to 465 s each on 16 vCPUs (AMD EPYC).", "melt and quench of the film with PET-MAD, 16 runs (155 atoms): 1,010 to 2,825 s each on 4 vCPUs (AMD EPYC, Intel Xeon).", "relaxation of the sheet on the film with PET-MAD and D3, 16 runs (191 atoms): 685 to 983 s each on 4 vCPUs (AMD EPYC).", "r²SCAN+rVV10 relaxation of the stack in our DFT code, 16 runs (191 atoms): 87 to 249 s each on 16 vCPUs (AMD EPYC, Intel Xeon)."]}